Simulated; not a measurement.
{"formula": "PtRh5Se8", "space_group": "F-43m", "property": "electric field gradients and quadrupole couplings", "method": {"name": "r²SCAN", "program": "dft", "known_error": "In our tests on 74 crystals, 83 quadrupole couplings of various elements lay typically 10% from the measured ones, and within 25% four times in five, though small ones can be far off."}, "notes": ["The gradients are for atoms at rest. Vzz is the tensor's principal value of largest size. A site's number counts its element's sites in the structure's order.", "Spin–orbit coupling is left out, which can move the gradients at and beside Pt. In our tests it moved some heavy elements' by next to nothing, and Bi's in Bi₂Se₃ by over half."], "caution": "Some of these results are doubtful; see the notes after them.", "structure": {"cell": {"a": 10.339}, "sites": [["Pt", "4a", 0, 0, 0], ["Rh", "4c", 0.25, 0.25, 0.25], ["Rh", "16e", 0.6252, 0.6252, 0.6252], ["Se", "16e", 0.3835, 0.3835, 0.3835], ["Se", "16e", 0.8646, 0.8646, 0.8646]], "relaxed_in": "r²SCAN", "starting_structure": "a calculated one from the Alexandria database"}, "values": {"sites": {"Pt": {"Vzz_1e21_V_per_m2": 0.0}, "Rh1": {"Vzz_1e21_V_per_m2": 0.0}, "Rh2": {"Vzz_1e21_V_per_m2": -3.44, "asymmetry": 0.0, "Vzz_axis": "along ⟨111⟩"}, "Se1": {"Vzz_1e21_V_per_m2": 4.87, "asymmetry": 0.0}, "Se2": {"Vzz_1e21_V_per_m2": 6.4, "asymmetry": 0.0}}}, "ground_state": {"method": "r²SCAN", "program": "dft", "energy_above_hull_meV_per_atom": 47, "magnetic_order": "none"}, "notes_on_the_results": {"notes": ["By Löwdin's projections, Rh2's d orbitals hold 8.19 electrons, and dxy + dx²−y² − (dxz + dyz)/2 − dz² is −0.08, with z along the axis of Vzz. These counts move charge from anions to cations, so they compare only between sites with like neighbours, and to about 0.03 electron. A positive imbalance makes Vzz more positive, but uneven p orbitals, which aren't counted, often outweigh it.", "At Se1 and Se2, a coarser mesh of k-points may change the gradient by up to a quarter, or by 0.04 × 10²¹ V/m² where it is small."]}, "run_times": {"this_property": ["r²SCAN single point with electric field gradients, 2 runs (14 atoms): 19 s (7×7×7 k-mesh) and 26 s (9×9×9 k-mesh) on 4 vCPUs (AMD EPYC).", "r²SCAN single point (14 atoms, 432 k-points): 24 s on 4 vCPUs (AMD EPYC).", "Together these used 4.6 vCPU-minutes."]}}